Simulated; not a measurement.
{"material": "amorphous Ti₀.₉Ta₀.₁O₁.₇₆N₀.₂ on 4H-SiC", "family": "amorphous insulators on GaN and silicon carbide", "design": {"channel": "4H-SiC", "host": "Ti", "guest": "Ta", "share": 0.1, "nitrogen": 0.1}, "what": "one periodic stack of amorphous Ti₀.₉Ta₀.₁O₁.₇₆N₀.₂ and 4H-SiC(0001), with two interfaces", "formula": "Ta3Ti30C120H24N7O69Si120", "method": "Quenched from the melt with the learned potential PET-MAD, and partly relaxed in r²SCAN with the channel's inner planes held. The barriers use this stack's line-up, HSE06 edges for the channel, and dielectric-dependent PBE0 edges for the vibrating glass. The channel is two mirrored halves, whose backs are capped with hydrogen and face each other across a gap.", "check_against_measurements": {"summary": "Barriers for holes were compared with 18 photoemission values from three groups, mostly of simple oxides on GaN. A change of insulator within one group's values was 0.63 eV off, against 1.03 eV for predicting no change, but among the metal oxides alone it was hardly better than predicting no change. Barriers for electrons failed the same check (1.6 eV off, no better than no change), and oxynitrides, the interface's own dipole and the other properties are unchecked.", "properties": {"barrier for holes": {"bar": "missed, with an error in a change of 0.63 eV, where 0.5 was allowed and predicting no change gives 1.03", "least_change_taken_as_resolved": "0.65 eV"}}, "failed": {"barrier for electrons": "an error in a change of 1.63 eV, against a bar of 0.50 and 1.60 for predicting no change"}}, "known_limit": "Against 12 measured cases on GaN and SiC, ten of this method's conduction edges were within about 0.8 eV, as often high as low. MgO's was about 3 eV too low, and that of an oxide of Al and Ti 1.5 eV too high. So a change in the barrier for electrons between insulators was no better than predicting none.", "caveats": ["By our own rule, a cell is partly crystallised if its cations' strongest Bragg peak is over half a perfect crystal's. Glassy ones have 0.15 to 0.4 of it, and some lie between.", "The hybrid's gaps of these glasses can miss those of real films by about 2 eV either way. Silica's is 9.9 eV against a measured 8.9 (Afanas'ev and Stesmans, 2000), and MgO's barriers on GaN are 2.3 eV for holes and 0.1 for electrons, against a measured 1.2 and 2.8 (Supardan and colleagues, 2019)."], "quench_ps": 13.8, "partly_crystallised": false, "strongest_bragg_peak_of_the_cations": 0.406, "barriers_ev": {"electrons": -0.63, "holes": 1.512}, "r2scan_gap_at_one_k_point_ev": 1.139, "largest_force_left_ev_angstrom": 0.488, "structure_from_learned_potential": {"lattice_angstrom": [[9.228, 5.328, 0.0], [-9.228, 5.328, 0.0], [0.0, 0.0, 44.963]], "sites_fractional": [["Si", 0.0024, 0.5106, 0.6102], ["Si", 0.169, 0.8439, 0.609], ["Si", 0.0032, 0.0083, 0.6092], ["Si", 0.1635, 0.3348, 0.6099], ["Si", 0.3305, 0.6753, 0.6101], ["Si", 0.3366, 0.1751, 0.6088], ["Si", 0.5016, 0.5074, 0.6088], ["Si", 0.6661, 0.8412, 0.6098], ["Si", 0.5005, 0.0079, 0.6096], ["Si", 0.6642, 0.3388, 0.6108], ["Si", 0.8337, 0.679, 0.611], ["Si", 0.8312, 0.1756, 0.6101], ["C", 0.1661, 0.6747, 0.5949], ["C", 0.3353, 0.0078, 0.5952], ["C", 0.1689, 0.172, 0.595], ["C", 0.3316, 0.5055, 0.5969], ["C", 0.5001, 0.8399, 0.5958], ["C", 0.5013, 0.3403, 0.595], ["C", 0.667, 0.6747, 0.5955], ["C", 0.8343, 0.0078, 0.5962], ["C", 0.6655, 0.1737, 0.5953], ["C", 0.8321, 0.5074, 0.5976], ["C", 0.0008, 0.8401, 0.5955], ["C", 0.9995, 0.3407, 0.5962], ["Si", 0.1665, 0.6679, 0.5535], ["Si", 0.3337, 0.0011, 0.5534], ["Si", 0.167, 0.1673, 0.5534], ["Si", 0.3328, 0.5009, 0.5541], ["Si", 0.5001, 0.8344, 0.5538], ["Si", 0.5004, 0.3342, 0.5534], ["Si", 0.6669, 0.6682, 0.5537], ["Si", 0.8333, 0.0014, 0.5539], ["Si", 0.6664, 0.1679, 0.5536], ["Si", 0.8329, 0.5013, 0.5545], ["Si", 0.9999, 0.834, 0.5536], ["Si", 0.9998, 0.3347, 0.554], ["C", 0.1667, 0.5, 0.5396], ["C", 0.3333, 0.8333, 0.5396], ["C", 0.1667, 1.0, 0.5396], ["C", 0.3333, 0.3333, 0.5396], ["C", 0.5, 0.6667, 0.5396], ["C", 0.5, 0.1667, 0.5396], ["C", 0.6667, 0.5, 0.5396], ["C", 0.8333, 0.8333, 0.5396], ["C", 0.6667, 1.0, 0.5396], ["C", 0.8333, 0.3333, 0.5396], ["C", 0.0, 0.6667, 0.5396], ["C", 0.0, 0.1667, 0.5396], ["Si", 0.1667, 0.5, 0.4975], ["Si", 0.3333, 0.8333, 0.4975], ["Si", 0.1667, 1.0, 0.4975], ["Si", 0.3333, 0.3333, 0.4975], ["Si", 0.5, 0.6667, 0.4975], ["Si", 0.5, 0.1667, 0.4975], ["Si", 0.6667, 0.5, 0.4975], ["Si", 0.8333, 0.8333, 0.4975], ["Si", 0.6667, 1.0, 0.4975], ["Si", 0.8333, 0.3333, 0.4975], ["Si", 0.0, 0.6667, 0.4975], ["Si", 0.0, 0.1667, 0.4975], ["C", 0.1667, 0.6667, 0.4835], ["C", 0.3333, 0.0, 0.4835], ["C", 0.1667, 0.1667, 0.4835], ["C", 0.3333, 0.5, 0.4835], ["C", 0.5, 0.8333, 0.4835], ["C", 0.5, 0.3333, 0.4835], ["C", 0.6667, 0.6667, 0.4835], ["C", 0.8333, 0.0, 0.4835], ["C", 0.6667, 0.1667, 0.4835], ["C", 0.8333, 0.5, 0.4835], ["C", 0.0, 0.8333, 0.4835], ["C", 0.0, 0.3333, 0.4835], ["Si", 0.1667, 0.6667, 0.4415], ["Si", 0.3333, 0.0, 0.4415], ["Si", 0.1667, 0.1667, 0.4415], ["Si", 0.3333, 0.5, 0.4415], ["Si", 0.5, 0.8333, 0.4415], ["Si", 0.5, 0.3333, 0.4415], ["Si", 0.6667, 0.6667, 0.4415], ["Si", 0.8333, 0.0, 0.4415], ["Si", 0.6667, 0.1667, 0.4415], ["Si", 0.8333, 0.5, 0.4415], ["Si", 0.0, 0.8333, 0.4415], ["Si", 0.0, 0.3333, 0.4415], ["C", 1.0, 0.5, 0.4276], ["C", 0.1667, 0.8333, 0.4276], ["C", 0.0, 0.0, 0.4276], ["C", 0.1667, 0.3333, 0.4276], ["C", 0.3333, 0.6667, 0.4276], ["C", 0.3333, 0.1667, 0.4276], ["C", 0.5, 0.5, 0.4276], ["C", 0.6667, 0.8333, 0.4276], ["C", 0.5, 1.0, 0.4276], ["C", 0.6667, 0.3333, 0.4276], ["C", 0.8333, 0.6667, 0.4276], ["C", 0.8333, 0.1667, 0.4276], ["Si", 1.0, 0.5, 0.3855], ["Si", 0.1667, 0.8333, 0.3855], ["Si", 0.0, 0.0, 0.3855], ["Si", 0.1667, 0.3333, 0.3855], ["Si", 0.3333, 0.6667, 0.3855], ["Si", 0.3333, 0.1667, 0.3855], ["Si", 0.5, 0.5, 0.3855], ["Si", 0.6667, 0.8333, 0.3855], ["Si", 0.5, 1.0, 0.3855], ["Si", 0.6667, 0.3333, 0.3855], ["Si", 0.8333, 0.6667, 0.3855], ["Si", 0.8333, 0.1667, 0.3855], ["C", 0.1667, 0.6667, 0.3715], ["C", 0.3333, 0.0, 0.3715], ["C", 0.1667, 0.1667, 0.3715], ["C", 0.3333, 0.5, 0.3715], ["C", 0.5, 0.8333, 0.3715], ["C", 0.5, 0.3333, 0.3715], ["C", 0.6667, 0.6667, 0.3715], ["C", 0.8333, 0.0, 0.3715], ["C", 0.6667, 0.1667, 0.3715], ["C", 0.8333, 0.5, 0.3715], ["C", 0.0, 0.8333, 0.3715], ["C", 0.0, 0.3333, 0.3715], ["H", 0.1667, 0.6667, 0.3477], ["H", 0.3333, 0.0, 0.3477], ["H", 0.1667, 0.1667, 0.3477], ["H", 0.3333, 0.5, 0.3477], ["H", 0.5, 0.8333, 0.3477], ["H", 0.5, 0.3333, 0.3477], ["H", 0.6667, 0.6667, 0.3477], ["H", 0.8333, 0.0, 0.3477], ["H", 0.6667, 0.1667, 0.3477], ["H", 0.8333, 0.5, 0.3477], ["H", 0.0, 0.8333, 0.3477], ["H", 0.0, 0.3333, 0.3477], ["Si", 0.0018, 0.5015, 0.0006], ["Si", 0.1683, 0.8318, 0.9993], ["Si", 0.0032, 0.999, 0.0004], ["Si", 0.167, 0.3328, 0.0001], ["Si", 0.3364, 0.6654, 0.9998], ["Si", 0.3372, 0.1642, 0.9996], ["Si", 0.501, 0.4999, 0.9998], ["Si", 0.6697, 0.8333, 0.0008], ["Si", 0.504, 0.9996, 0.9998], ["Si", 0.666, 0.3316, 0.0005], ["Si", 0.8359, 0.6699, 0.0014], ["Si", 0.8342, 0.1638, 0.9992], ["C", 0.1698, 0.6668, 0.014], ["C", 0.3363, 0.9982, 0.0136], ["C", 0.1707, 0.1665, 0.0135], ["C", 0.3332, 0.4984, 0.0142], ["C", 0.5029, 0.8338, 0.0139], ["C", 0.5002, 0.3321, 0.0139], ["C", 0.6682, 0.6671, 0.0145], ["C", 0.8359, 0.9996, 0.0143], ["C", 0.6691, 0.1663, 0.0139], ["C", 0.8327, 0.4996, 0.0137], ["C", 0.0036, 0.8339, 0.0149], ["C", 0.9991, 0.3322, 0.0135], ["Si", 0.1675, 0.6668, 0.0558], ["Si", 0.3338, 0.9996, 0.0557], ["Si", 0.1678, 0.1667, 0.0557], ["Si", 0.333, 0.4996, 0.0558], ["Si", 0.5004, 0.8335, 0.0559], ["Si", 0.4996, 0.3329, 0.0559], ["Si", 0.6669, 0.667, 0.0562], ["Si", 0.8337, 0.9998, 0.056], ["Si", 0.6671, 0.1665, 0.0559], ["Si", 0.833, 0.4999, 0.0559], ["Si", 0.0008, 0.8337, 0.0562], ["Si", 0.9997, 0.333, 0.0557], ["C", 0.1667, 0.5, 0.0699], ["C", 0.3333, 0.8333, 0.0699], ["C", 0.1667, 1.0, 0.0699], ["C", 0.3333, 0.3333, 0.0699], ["C", 0.5, 0.6667, 0.0699], ["C", 0.5, 0.1667, 0.0699], ["C", 0.6667, 0.5, 0.0699], ["C", 0.8333, 0.8333, 0.0699], ["C", 0.6667, 1.0, 0.0699], ["C", 0.8333, 0.3333, 0.0699], ["C", 0.0, 0.6667, 0.0699], ["C", 0.0, 0.1667, 0.0699], ["Si", 0.1667, 0.5, 0.112], ["Si", 0.3333, 0.8333, 0.112], ["Si", 0.1667, 1.0, 0.112], ["Si", 0.3333, 0.3333, 0.112], ["Si", 0.5, 0.6667, 0.112], ["Si", 0.5, 0.1667, 0.112], ["Si", 0.6667, 0.5, 0.112], ["Si", 0.8333, 0.8333, 0.112], ["Si", 0.6667, 1.0, 0.112], ["Si", 0.8333, 0.3333, 0.112], ["Si", 0.0, 0.6667, 0.112], ["Si", 0.0, 0.1667, 0.112], ["C", 0.1667, 0.6667, 0.126], ["C", 0.3333, 0.0, 0.126], ["C", 0.1667, 0.1667, 0.126], ["C", 0.3333, 0.5, 0.126], ["C", 0.5, 0.8333, 0.126], ["C", 0.5, 0.3333, 0.126], ["C", 0.6667, 0.6667, 0.126], ["C", 0.8333, 0.0, 0.126], ["C", 0.6667, 0.1667, 0.126], ["C", 0.8333, 0.5, 0.126], ["C", 0.0, 0.8333, 0.126], ["C", 0.0, 0.3333, 0.126], ["Si", 0.1667, 0.6667, 0.168], ["Si", 0.3333, 0.0, 0.168], ["Si", 0.1667, 0.1667, 0.168], ["Si", 0.3333, 0.5, 0.168], ["Si", 0.5, 0.8333, 0.168], ["Si", 0.5, 0.3333, 0.168], ["Si", 0.6667, 0.6667, 0.168], ["Si", 0.8333, 0.0, 0.168], ["Si", 0.6667, 0.1667, 0.168], ["Si", 0.8333, 0.5, 0.168], ["Si", 0.0, 0.8333, 0.168], ["Si", 0.0, 0.3333, 0.168], ["C", 1.0, 0.5, 0.1819], ["C", 0.1667, 0.8333, 0.1819], ["C", 0.0, 0.0, 0.1819], ["C", 0.1667, 0.3333, 0.1819], ["C", 0.3333, 0.6667, 0.1819], ["C", 0.3333, 0.1667, 0.1819], ["C", 0.5, 0.5, 0.1819], ["C", 0.6667, 0.8333, 0.1819], ["C", 0.5, 1.0, 0.1819], ["C", 0.6667, 0.3333, 0.1819], ["C", 0.8333, 0.6667, 0.1819], ["C", 0.8333, 0.1667, 0.1819], ["Si", 1.0, 0.5, 0.224], ["Si", 0.1667, 0.8333, 0.224], ["Si", 0.0, 0.0, 0.224], ["Si", 0.1667, 0.3333, 0.224], ["Si", 0.3333, 0.6667, 0.224], ["Si", 0.3333, 0.1667, 0.224], ["Si", 0.5, 0.5, 0.224], ["Si", 0.6667, 0.8333, 0.224], ["Si", 0.5, 1.0, 0.224], ["Si", 0.6667, 0.3333, 0.224], ["Si", 0.8333, 0.6667, 0.224], ["Si", 0.8333, 0.1667, 0.224], ["C", 0.1667, 0.6667, 0.238], ["C", 0.3333, 0.0, 0.238], ["C", 0.1667, 0.1667, 0.238], ["C", 0.3333, 0.5, 0.238], ["C", 0.5, 0.8333, 0.238], ["C", 0.5, 0.3333, 0.238], ["C", 0.6667, 0.6667, 0.238], ["C", 0.8333, 0.0, 0.238], ["C", 0.6667, 0.1667, 0.238], ["C", 0.8333, 0.5, 0.238], ["C", 0.0, 0.8333, 0.238], ["C", 0.0, 0.3333, 0.238], ["H", 0.1667, 0.6667, 0.2618], ["H", 0.3333, 0.0, 0.2618], ["H", 0.1667, 0.1667, 0.2618], ["H", 0.3333, 0.5, 0.2618], ["H", 0.5, 0.8333, 0.2618], ["H", 0.5, 0.3333, 0.2618], ["H", 0.6667, 0.6667, 0.2618], ["H", 0.8333, 0.0, 0.2618], ["H", 0.6667, 0.1667, 0.2618], ["H", 0.8333, 0.5, 0.2618], ["H", 0.0, 0.8333, 0.2618], ["H", 0.0, 0.3333, 0.2618], ["O", 0.92, 0.0546, 0.6919], ["Ti", 0.3064, 0.9604, 0.865], ["O", 0.5032, 0.0164, 0.6463], ["Ti", 0.8298, 0.8589, 0.6686], ["O", 0.486, 0.1929, 0.6967], ["Ti", 0.4664, 0.8365, 0.6726], ["O", 0.5347, 0.305, 0.9058], ["O", 0.0198, 0.1074, 0.8493], ["O", 0.9106, 0.7334, 0.864], ["O", 0.1347, 0.6196, 0.9103], ["O", 0.3481, 0.1828, 0.6457], ["O", 0.1451, 0.3066, 0.6453], ["Ti", 0.9513, 0.315, 0.7296], ["O", 0.362, 0.5458, 0.7471], ["O", 0.6359, 0.0117, 0.693], ["O", 0.1624, 0.8026, 0.7623], ["Ti", 0.2965, 0.5163, 0.7074], ["Ti", 0.7462, 0.975, 0.7185], ["O", 0.1865, 0.0673, 0.6932], ["O", 0.6409, 0.1374, 0.9145], ["O", 0.3555, 0.6704, 0.9639], ["O", 0.7471, 0.8057, 0.7038], ["N", 0.0051, 1.0, 0.9622], ["O", 0.8478, 0.5421, 0.9181], ["O", 0.463, 0.6991, 0.8513], ["O", 0.0974, 0.3305, 0.7586], ["O", 0.0287, 0.7271, 0.6945], ["O", 0.0177, 0.2847, 0.9041], ["Ti", 0.5973, 0.7378, 0.8778], ["O", 0.1219, 0.6419, 0.8154], ["O", 0.5133, 0.5017, 0.6448], ["N", 0.1541, 0.9346, 0.8353], ["O", 0.1943, 0.2065, 0.8005], ["O", 0.3016, 0.8012, 0.8566], ["Ti", 0.1069, 0.1875, 0.6782], ["O", 0.4472, 0.6809, 0.6961], ["O", 0.2897, 0.4705, 0.8082], ["O", 0.3478, 0.1467, 0.9624], ["O", 0.6707, 0.8357, 0.9632], ["O", 0.6678, 0.8486, 0.6469], ["Ta", 0.0452, 0.6667, 0.7326], ["O", 0.8476, 0.6903, 0.9651], ["O", 0.833, 0.7106, 0.6467], ["O", 0.774, 0.8867, 0.8612], ["N", 0.3584, 0.5129, 0.9077], ["O", 0.0198, 0.5384, 0.6464], ["Ti", 0.3136, 0.0339, 0.6761], ["O", 0.8462, 0.0111, 0.9166], ["Ti", 0.5397, 0.3288, 0.7339], ["Ti", 0.966, 0.8884, 0.8389], ["Ti", 0.1771, 0.9863, 0.9354], ["O", 0.5232, 0.0108, 0.9626], ["O", 0.3766, 0.2983, 0.7497], ["Ti", 0.8538, 0.8269, 0.9384], ["O", 0.837, 0.1345, 0.7428], ["O", 0.3127, 0.0017, 0.9069], ["N", 0.582, 0.544, 0.8704], ["Ta", 0.77, 0.5705, 0.8835], ["O", 0.6007, 0.8704, 0.7471], ["O", 0.7017, 0.7019, 0.9132], ["N", 0.3241, 0.6992, 0.6475], ["O", 0.0022, 0.5178, 0.9646], ["Ti", 0.6508, 0.2194, 0.8752], ["O", 0.1691, 0.1524, 0.9178], ["O", 0.0874, 0.3294, 0.7017], ["O", 0.1487, 0.319, 0.964], ["O", 0.4893, 0.1112, 0.8551], ["Ti", 0.3008, 0.6496, 0.8277], ["O", 0.6446, 0.3117, 0.964], ["Ti", 0.4298, 0.3941, 0.8896], ["O", 0.8817, 0.6908, 0.7449], ["O", 0.8156, 0.1883, 0.646], ["Ti", 0.4883, 0.3704, 0.673], ["Ti", 0.5, 0.7152, 0.7678], ["O", 0.0045, 0.0121, 0.6456], ["Ti", 0.1509, 0.6889, 0.6696], ["N", 0.1605, 0.8308, 0.9615], ["Ta", 0.1687, 0.4753, 0.8962], ["Ti", 0.6631, 0.9938, 0.936], ["Ti", 0.7657, 0.6161, 0.7755], ["Ti", 0.0364, 0.1702, 0.9382], ["O", 0.3311, 0.8752, 0.691], ["O", 0.8275, 0.1436, 0.9628], ["O", 0.7542, 0.4081, 0.8629], ["Ti", 0.2593, 0.3576, 0.7717], ["O", 0.6356, 0.6724, 0.782], ["O", 0.5951, 0.4659, 0.7061], ["O", 0.403, 0.7564, 0.7962], ["O", 0.9224, 0.7574, 0.8048], ["O", 0.6643, 0.4248, 0.766], ["Ti", 0.5172, 0.187, 0.9379], ["Ti", 0.1918, 0.2947, 0.8331], ["O", 0.3247, 0.3643, 0.6899], ["O", 0.6486, 0.3283, 0.6477], ["Ti", 0.8768, 0.0787, 0.8756], ["O", 0.1682, 0.6017, 0.7079], ["N", 0.5049, 0.5161, 0.9628], ["Ti", 0.4871, 0.6424, 0.9413], ["O", 0.1801, 0.8613, 0.6457], ["O", 0.1662, 0.4617, 0.8551], ["O", 0.8012, 0.3027, 0.7018], ["O", 0.0054, 0.8343, 0.9175], ["Ti", 0.117, 0.7919, 0.8025], ["O", 0.7755, 0.1577, 0.8629], ["Ti", 0.0263, 0.6569, 0.938], ["O", 0.3142, 0.2887, 0.8592], ["O", 0.5609, 0.8404, 0.9109], ["O", 0.9543, 0.478, 0.7476], ["Ti", 0.689, 0.1968, 0.6728]]}, "structure_after_r2scan": {"lattice_angstrom": [[9.228, 5.328, 0.0], [-9.228, 5.328, 0.0], [0.0, 0.0, 44.963]], "sites_fractional": [["Si", 0.0022, 0.5066, 0.6102], ["Si", 0.1678, 0.8383, 0.6088], ["Si", 0.0021, 0.004, 0.6088], ["Si", 0.1628, 0.3298, 0.6098], ["Si", 0.3298, 0.6696, 0.6099], ["Si", 0.3358, 0.17, 0.6084], ["Si", 0.5013, 0.5016, 0.609], ["Si", 0.6653, 0.8359, 0.6094], ["Si", 0.4999, 0.0028, 0.6095], ["Si", 0.664, 0.3338, 0.6107], ["Si", 0.8336, 0.6741, 0.6105], ["Si", 0.8302, 0.1706, 0.6098], ["C", 0.1657, 0.6706, 0.5949], ["C", 0.3344, 0.0029, 0.5952], ["C", 0.1683, 0.168, 0.5949], ["C", 0.3316, 0.5007, 0.597], ["C", 0.4995, 0.8356, 0.5958], ["C", 0.501, 0.3358, 0.595], ["C", 0.6661, 0.6698, 0.5956], ["C", 0.8333, 0.0036, 0.5961], ["C", 0.6649, 0.1694, 0.5954], ["C", 0.8319, 0.5032, 0.5977], ["C", 0.0006, 0.8363, 0.5954], ["C", 0.9991, 0.3369, 0.5964], ["Si", 0.1664, 0.6673, 0.5534], ["Si", 0.3336, 0.0004, 0.5534], ["Si", 0.167, 0.1666, 0.5533], ["Si", 0.3328, 0.5, 0.5541], ["Si", 0.4999, 0.8337, 0.5537], ["Si", 0.5004, 0.3335, 0.5534], ["Si", 0.6666, 0.6672, 0.5536], ["Si", 0.8331, 0.0006, 0.5538], ["Si", 0.6661, 0.1671, 0.5536], ["Si", 0.8328, 0.5004, 0.5544], ["Si", 0.0, 0.8335, 0.5535], ["Si", 0.9997, 0.3341, 0.554], ["C", 0.1667, 0.5, 0.5396], ["C", 0.3333, 0.8333, 0.5396], ["C", 0.1667, 1.0, 0.5396], ["C", 0.3333, 0.3333, 0.5396], ["C", 0.5, 0.6667, 0.5396], ["C", 0.5, 0.1667, 0.5396], ["C", 0.6667, 0.5, 0.5396], ["C", 0.8333, 0.8333, 0.5396], ["C", 0.6667, 1.0, 0.5396], ["C", 0.8333, 0.3333, 0.5396], ["C", 0.0, 0.6667, 0.5396], ["C", 0.0, 0.1667, 0.5396], ["Si", 0.1667, 0.5, 0.4975], ["Si", 0.3333, 0.8333, 0.4975], ["Si", 0.1667, 1.0, 0.4975], ["Si", 0.3333, 0.3333, 0.4975], ["Si", 0.5, 0.6667, 0.4975], ["Si", 0.5, 0.1667, 0.4975], ["Si", 0.6667, 0.5, 0.4975], ["Si", 0.8333, 0.8333, 0.4975], ["Si", 0.6667, 1.0, 0.4975], ["Si", 0.8333, 0.3333, 0.4975], ["Si", 0.0, 0.6667, 0.4975], ["Si", 0.0, 0.1667, 0.4975], ["C", 0.1667, 0.6667, 0.4835], ["C", 0.3333, 0.0, 0.4835], ["C", 0.1667, 0.1667, 0.4835], ["C", 0.3333, 0.5, 0.4835], ["C", 0.5, 0.8333, 0.4835], ["C", 0.5, 0.3333, 0.4835], ["C", 0.6667, 0.6667, 0.4835], ["C", 0.8333, 0.0, 0.4835], ["C", 0.6667, 0.1667, 0.4835], ["C", 0.8333, 0.5, 0.4835], ["C", 0.0, 0.8333, 0.4835], ["C", 0.0, 0.3333, 0.4835], ["Si", 0.1667, 0.6667, 0.4415], ["Si", 0.3333, 0.0, 0.4415], ["Si", 0.1667, 0.1667, 0.4415], ["Si", 0.3333, 0.5, 0.4415], ["Si", 0.5, 0.8333, 0.4415], ["Si", 0.5, 0.3333, 0.4415], ["Si", 0.6667, 0.6667, 0.4415], ["Si", 0.8333, 0.0, 0.4415], ["Si", 0.6667, 0.1667, 0.4415], ["Si", 0.8333, 0.5, 0.4415], ["Si", 0.0, 0.8333, 0.4415], ["Si", 0.0, 0.3333, 0.4415], ["C", 1.0, 0.5, 0.4276], ["C", 0.1667, 0.8333, 0.4276], ["C", 0.0, 0.0, 0.4276], ["C", 0.1667, 0.3333, 0.4276], ["C", 0.3333, 0.6667, 0.4276], ["C", 0.3333, 0.1667, 0.4276], ["C", 0.5, 0.5, 0.4276], ["C", 0.6667, 0.8333, 0.4276], ["C", 0.5, 1.0, 0.4276], ["C", 0.6667, 0.3333, 0.4276], ["C", 0.8333, 0.6667, 0.4276], ["C", 0.8333, 0.1667, 0.4276], ["Si", 1.0, 0.5, 0.3855], ["Si", 0.1667, 0.8333, 0.3855], ["Si", 0.0, 0.0, 0.3855], ["Si", 0.1667, 0.3333, 0.3855], ["Si", 0.3333, 0.6667, 0.3855], ["Si", 0.3333, 0.1667, 0.3855], ["Si", 0.5, 0.5, 0.3855], ["Si", 0.6667, 0.8333, 0.3855], ["Si", 0.5, 1.0, 0.3855], ["Si", 0.6667, 0.3333, 0.3855], ["Si", 0.8333, 0.6667, 0.3855], ["Si", 0.8333, 0.1667, 0.3855], ["C", 0.1667, 0.6667, 0.3715], ["C", 0.3333, 0.0, 0.3715], ["C", 0.1667, 0.1667, 0.3715], ["C", 0.3333, 0.5, 0.3715], ["C", 0.5, 0.8333, 0.3715], ["C", 0.5, 0.3333, 0.3715], ["C", 0.6667, 0.6667, 0.3715], ["C", 0.8333, 0.0, 0.3715], ["C", 0.6667, 0.1667, 0.3715], ["C", 0.8333, 0.5, 0.3715], ["C", 0.0, 0.8333, 0.3715], ["C", 0.0, 0.3333, 0.3715], ["H", 0.1667, 0.6667, 0.3477], ["H", 0.3333, 0.0, 0.3477], ["H", 0.1667, 0.1667, 0.3477], ["H", 0.3333, 0.5, 0.3477], ["H", 0.5, 0.8333, 0.3477], ["H", 0.5, 0.3333, 0.3477], ["H", 0.6667, 0.6667, 0.3477], ["H", 0.8333, 0.0, 0.3477], ["H", 0.6667, 0.1667, 0.3477], ["H", 0.8333, 0.5, 0.3477], ["H", 0.0, 0.8333, 0.3477], ["H", 0.0, 0.3333, 0.3477], ["Si", 0.0024, 0.5006, 0.0001], ["Si", 0.1666, 0.8301, 0.9986], ["Si", 0.0009, 0.9965, 0.9992], ["Si", 0.1657, 0.3303, 0.0004], ["Si", 0.3356, 0.6633, 0.9997], ["Si", 0.336, 0.1617, 0.9996], ["Si", 0.499, 0.4963, 0.9999], ["Si", 0.668, 0.8313, 0.0007], ["Si", 0.5032, 0.998, 0.0], ["Si", 0.667, 0.3306, 0.0014], ["Si", 0.8343, 0.668, 0.0012], ["Si", 0.833, 0.1616, 0.9985], ["C", 0.1695, 0.6658, 0.0135], ["C", 0.3349, 0.996, 0.0133], ["C", 0.1692, 0.1636, 0.0131], ["C", 0.332, 0.4962, 0.0142], ["C", 0.5018, 0.8321, 0.0138], ["C", 0.4996, 0.3296, 0.0139], ["C", 0.6666, 0.6649, 0.0143], ["C", 0.8348, 0.9978, 0.0138], ["C", 0.6689, 0.1646, 0.0139], ["C", 0.8337, 0.4993, 0.0135], ["C", 0.0021, 0.8324, 0.0143], ["C", 0.998, 0.3308, 0.0131], ["Si", 0.1674, 0.6667, 0.0556], ["Si", 0.3333, 0.9989, 0.0556], ["Si", 0.1674, 0.1658, 0.0556], ["Si", 0.3327, 0.4992, 0.0559], ["Si", 0.5002, 0.8332, 0.0559], ["Si", 0.4992, 0.3324, 0.056], ["Si", 0.6666, 0.6666, 0.0561], ["Si", 0.8337, 0.9995, 0.0558], ["Si", 0.6673, 0.166, 0.0559], ["Si", 0.8334, 0.4999, 0.056], ["Si", 0.0006, 0.8336, 0.056], ["Si", 0.9992, 0.3328, 0.0556], ["C", 0.1667, 0.5, 0.0699], ["C", 0.3333, 0.8333, 0.0699], ["C", 0.1667, 1.0, 0.0699], ["C", 0.3333, 0.3333, 0.0699], ["C", 0.5, 0.6667, 0.0699], ["C", 0.5, 0.1667, 0.0699], ["C", 0.6667, 0.5, 0.0699], ["C", 0.8333, 0.8333, 0.0699], ["C", 0.6667, 1.0, 0.0699], ["C", 0.8333, 0.3333, 0.0699], ["C", 0.0, 0.6667, 0.0699], ["C", 0.0, 0.1667, 0.0699], ["Si", 0.1667, 0.5, 0.112], ["Si", 0.3333, 0.8333, 0.112], ["Si", 0.1667, 1.0, 0.112], ["Si", 0.3333, 0.3333, 0.112], ["Si", 0.5, 0.6667, 0.112], ["Si", 0.5, 0.1667, 0.112], ["Si", 0.6667, 0.5, 0.112], ["Si", 0.8333, 0.8333, 0.112], ["Si", 0.6667, 1.0, 0.112], ["Si", 0.8333, 0.3333, 0.112], ["Si", 0.0, 0.6667, 0.112], ["Si", 0.0, 0.1667, 0.112], ["C", 0.1667, 0.6667, 0.126], ["C", 0.3333, 0.0, 0.126], ["C", 0.1667, 0.1667, 0.126], ["C", 0.3333, 0.5, 0.126], ["C", 0.5, 0.8333, 0.126], ["C", 0.5, 0.3333, 0.126], ["C", 0.6667, 0.6667, 0.126], ["C", 0.8333, 0.0, 0.126], ["C", 0.6667, 0.1667, 0.126], ["C", 0.8333, 0.5, 0.126], ["C", 0.0, 0.8333, 0.126], ["C", 0.0, 0.3333, 0.126], ["Si", 0.1667, 0.6667, 0.168], ["Si", 0.3333, 0.0, 0.168], ["Si", 0.1667, 0.1667, 0.168], ["Si", 0.3333, 0.5, 0.168], ["Si", 0.5, 0.8333, 0.168], ["Si", 0.5, 0.3333, 0.168], ["Si", 0.6667, 0.6667, 0.168], ["Si", 0.8333, 0.0, 0.168], ["Si", 0.6667, 0.1667, 0.168], ["Si", 0.8333, 0.5, 0.168], ["Si", 0.0, 0.8333, 0.168], ["Si", 0.0, 0.3333, 0.168], ["C", 1.0, 0.5, 0.1819], ["C", 0.1667, 0.8333, 0.1819], ["C", 0.0, 0.0, 0.1819], ["C", 0.1667, 0.3333, 0.1819], ["C", 0.3333, 0.6667, 0.1819], ["C", 0.3333, 0.1667, 0.1819], ["C", 0.5, 0.5, 0.1819], ["C", 0.6667, 0.8333, 0.1819], ["C", 0.5, 1.0, 0.1819], ["C", 0.6667, 0.3333, 0.1819], ["C", 0.8333, 0.6667, 0.1819], ["C", 0.8333, 0.1667, 0.1819], ["Si", 1.0, 0.5, 0.224], ["Si", 0.1667, 0.8333, 0.224], ["Si", 0.0, 0.0, 0.224], ["Si", 0.1667, 0.3333, 0.224], ["Si", 0.3333, 0.6667, 0.224], ["Si", 0.3333, 0.1667, 0.224], ["Si", 0.5, 0.5, 0.224], ["Si", 0.6667, 0.8333, 0.224], ["Si", 0.5, 1.0, 0.224], ["Si", 0.6667, 0.3333, 0.224], ["Si", 0.8333, 0.6667, 0.224], ["Si", 0.8333, 0.1667, 0.224], ["C", 0.1667, 0.6667, 0.238], ["C", 0.3333, 0.0, 0.238], ["C", 0.1667, 0.1667, 0.238], ["C", 0.3333, 0.5, 0.238], ["C", 0.5, 0.8333, 0.238], ["C", 0.5, 0.3333, 0.238], ["C", 0.6667, 0.6667, 0.238], ["C", 0.8333, 0.0, 0.238], ["C", 0.6667, 0.1667, 0.238], ["C", 0.8333, 0.5, 0.238], ["C", 0.0, 0.8333, 0.238], ["C", 0.0, 0.3333, 0.238], ["H", 0.1667, 0.6667, 0.2618], ["H", 0.3333, 0.0, 0.2618], ["H", 0.1667, 0.1667, 0.2618], ["H", 0.3333, 0.5, 0.2618], ["H", 0.5, 0.8333, 0.2618], ["H", 0.5, 0.3333, 0.2618], ["H", 0.6667, 0.6667, 0.2618], ["H", 0.8333, 0.0, 0.2618], ["H", 0.6667, 0.1667, 0.2618], ["H", 0.8333, 0.5, 0.2618], ["H", 0.0, 0.8333, 0.2618], ["H", 0.0, 0.3333, 0.2618], ["O", 0.9184, 0.0456, 0.6928], ["Ti", 0.2686, 0.9348, 0.8615], ["O", 0.5007, 0.0059, 0.6465], ["Ti", 0.83, 0.8503, 0.6679], ["O", 0.4875, 0.1709, 0.695], ["Ti", 0.4649, 0.8169, 0.6731], ["O", 0.5257, 0.3092, 0.9098], ["O", 0.984, 0.0917, 0.8493], ["O", 0.8608, 0.6575, 0.8658], ["O", 0.1255, 0.6298, 0.9063], ["O", 0.3485, 0.1732, 0.6454], ["O", 0.1445, 0.2983, 0.6452], ["Ti", 0.9463, 0.2863, 0.7291], ["O", 0.3524, 0.5014, 0.7463], ["O", 0.6329, 0.9921, 0.6935], ["O", 0.1575, 0.7739, 0.7675], ["Ti", 0.2949, 0.4924, 0.7068], ["Ti", 0.7424, 0.9536, 0.7193], ["O", 0.1843, 0.0513, 0.6916], ["O", 0.6193, 0.121, 0.9131], ["O", 0.3557, 0.6669, 0.9637], ["O", 0.7543, 0.791, 0.7032], ["N", 0.998, 0.994, 0.9604], ["O", 0.8321, 0.5241, 0.9209], ["O", 0.4154, 0.6711, 0.8541], ["O", 0.0903, 0.2668, 0.7554], ["O", 0.0382, 0.7174, 0.6979], ["O", 0.0213, 0.3086, 0.9101], ["Ti", 0.5479, 0.6793, 0.8787], ["O", 0.0919, 0.5714, 0.8108], ["O", 0.5137, 0.4909, 0.6453], ["N", 0.1004, 0.8969, 0.8401], ["O", 0.1831, 0.1637, 0.8027], ["O", 0.2689, 0.7926, 0.8372], ["Ti", 0.1051, 0.1747, 0.6775], ["O", 0.4471, 0.6621, 0.6964], ["O", 0.2623, 0.4226, 0.8073], ["O", 0.3479, 0.1428, 0.9621], ["O", 0.6663, 0.8304, 0.9629], ["O", 0.6658, 0.8388, 0.6467], ["Ta", 0.0546, 0.646, 0.7351], ["O", 0.8433, 0.6868, 0.9646], ["O", 0.8351, 0.7039, 0.6464], ["O", 0.743, 0.8258, 0.8583], ["N", 0.3556, 0.5152, 0.907], ["O", 0.0198, 0.5327, 0.6465], ["Ti", 0.3106, 0.0159, 0.6747], ["O", 0.8416, 0.0061, 0.9141], ["Ti", 0.5354, 0.2909, 0.7327], ["Ti", 0.9071, 0.802, 0.8392], ["Ti", 0.1644, 0.9768, 0.9342], ["O", 0.5212, 0.0104, 0.9627], ["O", 0.3724, 0.2545, 0.7499], ["Ti", 0.8414, 0.8178, 0.9376], ["O", 0.8195, 0.1107, 0.7438], ["O", 0.2736, 0.9688, 0.9023], ["N", 0.5415, 0.5017, 0.8708], ["Ta", 0.7185, 0.5063, 0.8882], ["O", 0.6035, 0.8319, 0.7473], ["O", 0.6781, 0.679, 0.9142], ["N", 0.3233, 0.6877, 0.6475], ["O", 0.0071, 0.5196, 0.9639], ["Ti", 0.6167, 0.1671, 0.872], ["O", 0.1804, 0.1654, 0.9183], ["O", 0.0874, 0.321, 0.7004], ["O", 0.1471, 0.3136, 0.9644], ["O", 0.446, 0.0912, 0.853], ["Ti", 0.2742, 0.5977, 0.8235], ["O", 0.6536, 0.3141, 0.9646], ["Ti", 0.3878, 0.3572, 0.8934], ["O", 0.8775, 0.6465, 0.7458], ["O", 0.8115, 0.176, 0.646], ["Ti", 0.4908, 0.3549, 0.6721], ["Ti", 0.4995, 0.6683, 0.7658], ["O", 0.0028, 0.0062, 0.6453], ["Ti", 0.1492, 0.6773, 0.6709], ["N", 0.1557, 0.8306, 0.9603], ["Ta", 0.1627, 0.4813, 0.8954], ["Ti", 0.6577, 0.9854, 0.935], ["Ti", 0.7593, 0.5599, 0.7756], ["Ti", 0.0355, 0.1737, 0.9377], ["O", 0.3317, 0.8609, 0.691], ["O", 0.8268, 0.1402, 0.9619], ["O", 0.7237, 0.3585, 0.8655], ["Ti", 0.2481, 0.3047, 0.7718], ["O", 0.6241, 0.6117, 0.7807], ["O", 0.5873, 0.4379, 0.7073], ["O", 0.3982, 0.7005, 0.794], ["O", 0.9017, 0.6885, 0.8065], ["O", 0.6656, 0.372, 0.7642], ["Ti", 0.5218, 0.1862, 0.9409], ["Ti", 0.1641, 0.2527, 0.8339], ["O", 0.3214, 0.3424, 0.6892], ["O", 0.6466, 0.3181, 0.6478], ["Ti", 0.8265, 0.0135, 0.8713], ["O", 0.176, 0.592, 0.7082], ["N", 0.499, 0.5036, 0.9626], ["Ti", 0.4853, 0.6328, 0.9419], ["O", 0.1787, 0.8506, 0.6457], ["O", 0.1479, 0.4326, 0.8553], ["O", 0.7977, 0.2818, 0.7022], ["O", 0.9899, 0.8244, 0.9162], ["Ti", 0.1146, 0.7461, 0.8081], ["O", 0.7177, 0.0868, 0.8582], ["Ti", 0.016, 0.6504, 0.937], ["O", 0.2832, 0.2519, 0.8618], ["O", 0.5585, 0.8375, 0.9102], ["O", 0.9721, 0.4529, 0.7483], ["Ti", 0.6832, 0.1781, 0.6729]]}, "definitions": "The barrier for holes is the channel's valence edge less the insulator's, and that for electrons is the insulator's conduction edge less the channel's. By our own rule, the glass's valence edge passes over one filled level for every 20 anions, which in oxides usually puts it 0.2 to 0.7 eV under the highest, and with nitrogen can put it further. Its conduction edge passes over up to as many empty levels that are spread over fewer than ten atoms.", "run_times": ["r²SCAN and HSE06 on the channel's crystal (8 atoms): 8 s on 16 vCPUs (Intel Xeon).", "melt, quench and vibrations of the glass with PET-MAD, 6 runs (106 atoms): 1,967 to 2,781 s each on 4 vCPUs (AMD EPYC).", "r²SCAN relaxation of the glass in the DFT code, 6 runs (106 atoms): 292 to 1,946 s each on 16 vCPUs (AMD EPYC, Intel Xeon).", "levels of the glass in the DFT code, once with HSE06 and twice with dielectric-dependent PBE0, 6 runs (106 atoms): 282 to 633 s each on 16 vCPUs (AMD EPYC, Intel Xeon).", "melt and quench of the insulator on the channel with PET-MAD, 10 runs (277 atoms): 1,419 to 4,903 s each on 16 vCPUs (AMD EPYC).", "r²SCAN relaxation of the stack in the DFT code, 10 runs (373 atoms): 224 to 1,053 s each on 16 vCPUs (AMD EPYC, Intel Xeon)."]}